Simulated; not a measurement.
{"material": "amorphous Ta₄₈W₂₆Ge₁₇Ti₉ oxide", "nominal_atomic_percent": {"Ge": 4.86, "O": 71.43, "Ta": 13.71, "Ti": 2.57, "W": 7.43}, "how_its_cells_were_made": "The learned potential PET-MAD-S 1.6 cooled 6 melts of about 102 atoms (starting temperature 3900 to 4400 K) at 86 to 96 K/ps, with its pressure corrected to DFT's, to 45% of their starting temperature, and then to 300 K in a few ps. VASP, in r²SCAN+rVV10 without spin, then relaxed each glass's atoms and volume at 0 K. Springs kept the hot anions from pairing. So fast a quench leaves more disorder than a real glass has, and the composition may really crystallise or unmix.", "cell": "Number 4 of 6. One cell's values scatter about the glass's.", "atoms_in_the_cell": {"Ge": 5, "O": 73, "Ta": 14, "Ti": 2, "W": 8}, "structure": {"method": "A learned potential's quench, last relaxed in r²SCAN+rVV10 by our DFT code.", "cubic_cell_side_angstrom": 11.402, "positions_angstrom": {"Ge": [[5.9, 6.23, 1.91], [10.77, 3.15, 4.32], [8.36, 1.19, 9.14], [4.41, 0.02, 7.36], [8.63, 5.12, 10.65]], "O": [[8.08, 4.47, 7.5], [8.77, 3.89, 0.45], [10.12, 3.06, 2.72], [1.81, 6.68, 4.66], [9.96, 0.43, 1.79], [5.74, 3.39, 3.82], [10.76, 5.29, 7.19], [0.45, 4.51, 4.45], [9.43, 3.6, 5.3], [5.78, 3.52, 6.58], [5.85, 11.3, 6.33], [2.91, 6.03, 2.6], [2.36, 2.16, 6.47], [3.41, 8.71, 3.89], [9.67, 6.64, 4.8], [7.59, 6.56, 1.65], [4.77, 7.42, 5.86], [7.52, 11.04, 8.81], [3.49, 5.62, 11.12], [3.21, 3.36, 1.29], [5.77, 11.31, 2.06], [6.46, 8.55, 7.88], [3.89, 5.19, 5.36], [0.59, 4.36, 10.73], [4.73, 3.78, 9.35], [1.65, 1.24, 1.29], [8.75, 10.02, 6.42], [2.23, 8.12, 11.31], [0.09, 6.83, 2.45], [7.41, 8.32, 5.06], [9.74, 8.99, 1.08], [8.37, 1.41, 7.18], [8.29, 1.16, 11.05], [4.82, 7.52, 1.22], [0.95, 4.24, 1.94], [3.8, 7.29, 9.04], [0.41, 11.39, 6.81], [4.32, 1.64, 8.0], [1.81, 1.15, 8.94], [7.65, 1.93, 2.04], [9.79, 9.25, 3.9], [6.22, 10.8, 11.13], [11.06, 2.04, 0.21], [4.7, 10.45, 8.76], [7.04, 5.23, 9.94], [0.96, 6.4, 9.05], [2.97, 10.85, 6.56], [0.99, 10.12, 2.2], [4.99, 8.85, 10.69], [2.69, 3.0, 10.36], [2.85, 0.39, 3.91], [3.6, 10.04, 1.76], [5.38, 2.16, 0.08], [9.32, 6.63, 11.19], [7.16, 5.53, 5.33], [2.39, 7.8, 6.88], [1.35, 10.02, 4.84], [5.37, 6.14, 3.56], [5.66, 5.91, 7.64], [8.0, 0.58, 4.58], [0.2, 10.83, 10.7], [8.46, 7.04, 6.99], [5.64, 4.78, 1.0], [10.11, 1.0, 9.01], [7.04, 8.98, 1.7], [3.11, 4.74, 7.71], [0.27, 1.68, 4.58], [1.0, 9.68, 8.51], [9.74, 4.61, 9.43], [10.95, 8.51, 6.35], [1.02, 3.48, 8.28], [7.69, 8.67, 10.49], [7.2, 2.51, 9.14]], "Ta": [[1.4, 3.08, 0.53], [6.61, 1.03, 0.79], [1.22, 9.23, 6.7], [4.39, 3.82, 11.35], [0.19, 0.09, 1.01], [5.42, 9.66, 1.12], [2.94, 2.91, 8.39], [1.65, 0.78, 5.55], [9.36, 2.28, 1.24], [3.81, 6.44, 7.3], [0.37, 0.08, 8.86], [6.33, 9.66, 9.33], [6.49, 4.11, 8.42], [9.21, 5.29, 6.22]], "Ti": [[3.58, 6.84, 4.2], [6.72, 7.34, 6.46]], "W": [[1.16, 5.71, 3.15], [5.63, 4.53, 5.07], [9.31, 8.39, 5.28], [0.13, 4.9, 8.99], [7.71, 0.08, 6.17], [2.48, 10.14, 3.24], [3.69, 7.38, 10.87], [8.41, 8.03, 0.63]]}}, "density": {"method": "The volume that VASP's r²SCAN+rVV10 gave after the learned potential's quench.", "known_error": "It was 4% from the measured density (root mean square) in 45 oxide glasses and dense films.", "g_per_cm3": 6.31}, "thermal_conductivity": {"method": "Calculated by the harmonic theory of Allen and Feldman, in r²SCAN+rVV10 without spin, by our plane-wave PAW DFT code. That relaxed the cell's atoms again at its volume, to 0.003 eV/Å, and found its force constants by perturbation theory, at 500 eV and Γ. They were interpolated to 4×4×4 wavevectors, with the long-ranged forces of the Born charges. A mode's diffusivity sums its couplings to the others by the heat flux, and we gave that sum's delta function a Gaussian's standard deviation of 1.1 meV, which is four spacings of the lower half of the modes. The modes have Bose–Einstein statistics, and the structure is frozen at every temperature. Anharmonicity, the long free paths of sound waves, any electrons' heat and a film's interfaces are left out.", "known_error": "It usually reads low, and it failed its check on films. For about 55 bulk oxide glasses at room temperature, it gave a median 0.8 of the measured value, and 0.65 to 1.1 for eight in ten. About a quarter of those were measured as diffusivities, which we multiplied by our own heat capacities. For 19 oxide and nitride films the median was 0.8 too, but that range was 0.5 to 1.6, and it predicted the changes between one laboratory's films no better than assuming none. In–Zn and In–Ga–Zn oxides read 0.45 to 0.75, and no oxide of Hf or Zr could be checked. Other temperatures are nearly unchecked, and the cold values can be much lower still, as Si₃N₄'s was at 100 K.", "at_300_k_w_per_m_k": 0.543, "along_x_y_and_z_at_300_k_w_per_m_k": [0.543, 0.553, 0.532], "by_temperature_w_per_m_k": {"100 K": 0.285, "150 K": 0.382, "200 K": 0.452, "250 K": 0.503, "300 K": 0.543, "400 K": 0.596, "500 K": 0.628, "600 K": 0.649}}, "dielectric_response": {"method": "Perturbation theory in r²SCAN+rVV10 by our DFT code, on a shifted 2×2×2 mesh, with the ions' part from the harmonic modes at Γ. One soft mode can dominate that part in a cell.", "known_error": "These weren't themselves checked against measurements. In 356 oxide cells both constants were a median 2% above those of a method in VASP, whose static constant erred by about 25% against measured oxides. That one was 1.6 to 1.8 times too high for five of nine films with much La or Zr, and only 0.4 to 0.6 of the four highest measured constants, those of Nb₂O₅, SrTa₂O₆, LaLuO₃ and a bismuth borate.", "electronic_dielectric_constant": 3.83, "static_dielectric_constant": 13.7, "mean_born_charges_e": {"Ge": 4.12, "O": -2.16, "Ta": 6.06, "Ti": 4.96, "W": 5.31}}, "run_times": ["r²SCAN+rVV10 relaxation, perturbation theory with a field and Allen–Feldman sums in our DFT code (102 atoms): 639 s on 16 vCPUs (AMD EPYC)."]}